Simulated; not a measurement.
{"formula": "Cs2LiVSe4", "space_group": "Fddd", "property": "spin–orbit splittings at the band edges", "method": {"name": "r²SCAN with spin–orbit coupling", "program": "dft", "known_error": "In our tests on 11 semiconductors with no atom heavier than tellurium, r²SCAN's split-off energies were typically 5% under the measured ones (in Carrier and Wei, arXiv:cond-mat/0403409), while its gaps are usually too narrow, and its spin splittings have had only one test against measurement (Sakano et al., arXiv:1205.3005)."}, "notes": ["The bands, and so the gap, were made self-consistent with spin–orbit coupling, with no atom moved.", "The crystal has an inversion, which with time reversal keeps every level twofold, so no band's spins are split.", "The remaining notes are on the crystal's structure and ground state.", "The gap in r²SCAN+rVV10 is typically 20 to 30% too narrow, by our tests."], "structure": {"origin_choice": 2, "cell": {"a": 6.015, "b": 13.894, "c": 24.967}, "sites": [["Cs", "16g", 0.125, 0.125, 0.3014], ["Li", "8a", 0.125, 0.125, 0.125], ["V", "8b", 0.125, 0.125, 0.625], ["Se", "32h", 0.0963, 0.2804, 0.8229]], "relaxed_in": "r²SCAN+rVV10", "starting_structure": "a calculated one from the Alexandria database"}, "values": {"r²SCAN_gap_without_the_coupling_eV": 1.36, "r²SCAN_gap_with_the_coupling_eV": 1.35, "valence_top_at": "Γ", "conduction_bottom_at": "Γ", "valence_spin_splitting_meV": 0, "valence_spin_splitting_coefficient_α_eV_Å": 0, "conduction_spin_splitting_meV": 0, "conduction_spin_splitting_coefficient_α_eV_Å": 0}, "ground_state": {"method": "r²SCAN+rVV10", "program": "dft", "energy_above_hull_meV_per_atom": 0, "magnetic_order": "none"}, "notes_on_the_results": {"notes": ["Without the coupling, neither edge is a threefold level that lies clear of the other bands, so no split-off energy is given."]}, "run_times": {"this_property": ["r²SCAN single point, 2 runs (16 atoms): 9 s (20 k-points) and 45 s (80 k-points) on 4 vCPUs (Intel Xeon).", "r²SCAN single point with band energies, 2 runs (16 atoms, 20 k-points): 8 s (bands at 27 k-points) and 17 s (bands at 45 k-points) on 16 vCPUs (Intel Xeon).", "r²SCAN single point with band energies (16 atoms, 20 k-points, bands at 15 k-points): 35 s on 4 vCPUs (Intel Xeon).", "r²SCAN+SOC single point with band energies (16 atoms, 20 k-points, with a search for the band edges over many further k-points): 29 s on 16 vCPUs (Intel Xeon).", "Together these used 20 vCPU-minutes."]}}